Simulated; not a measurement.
{"reaction": "[Ga(vinyl)3]2 → 2 Ga(vinyl)3", "what": "Splitting the dimer of trivinylgallium, in the gas", "ligands": {"vinyl": "vinyl"}, "about": "Each species is calculated as one uncharged molecule in vacuum, in its lowest form found, whatever its form in a real solid, liquid or vapour. Molecules are chosen to fill series, and some have never been made.", "series": ["Splitting the dimer of M(vinyl)3, in the gas", "Splitting the dimer of GaZ3, in the gas"], "method": {"program": "The DFT code, in Gaussian basis sets, with all electrons and scalar relativity (X2C).", "structures": "Shapes, conformers and spins were searched with the learned potential OrbMol-v2. The lowest few of each spin were then relaxed in PBE0-D3(BJ), which also gave the harmonic vibrations. That used x2c-TZVPPall on C and H, and the energies' basis on other atoms.", "energies": "Single points on those structures, each with a search for lower electronic states, in x2c-TZVPPall (quadruple zeta from K on) with added diffuse functions, and with no counterpoise correction. Open shells are unrestricted, and so is a singlet where that lowers it. Each species has the spin that is lowest in ωB97M-V, which is the main method. ωB97M(2) is a double hybrid.", "CCSD(T)": "On restricted Hartree–Fock orbitals, in x2c-TZVPPall, plus MP2's change on going to x2c-QZVPPall with added diffuse functions. Hf to Hg instead have cc-pwCVTZ-PP and cc-pwCVQZ-PP, with core potentials. The valence is correlated, with any shells just under it, and the rest is frozen. It isn't extrapolated to a complete basis.", "thermal_terms": "An ideal gas at 1 bar, of rigid rotors with PBE0-D3(BJ)'s unscaled harmonic vibrations. The entropy of modes under about 100 cm⁻¹ is damped by Grimme's formula. Only one conformer counts, so entropies and free energies of floppy molecules are rough. All the methods share these terms, and the spin–orbit shift.", "charges_and_bond_orders": "Intrinsic charges and spin populations come from the DFT code's own form of intrinsic atomic orbitals, and bond orders are Wiberg–Mayer indices in similar orbitals.", "spin_orbit_coupling": "Only degenerate radicals' first-order lowering is counted, from their PBE0 orbitals, or for a free atom from the DFT code's built-in PBE atom."}, "check_against_measurements": "This reaction counts as unchecked, as the check had too few cases like it. On 20 measured enthalpies of splitting dimers (halides of Li, Na, K, Al, Ga, In, Sn and Fe, and Al2Me6), ωB97M-V is off by a mean of 5 kJ/mol (3.1%), and passes the marks that were set beforehand.", "check_of_the_search": "Of 139 random reactions that were searched again, with 2.5 times the effort and other random starts, 0 of 263 species and 2 of 32 saddles came out over 4 kJ/mol lower. The largest fall in a barrier was 41 kJ/mol (13%). The reaction enthalpies moved by a mean of 0.1 kJ/mol (0.04%). That leaves out 1 whose repeat hadn't ended.", "products_less_reactants": {"enthalpy_at_298_K_kJ_per_mol": {"ωB97M-V": 62.0, "PBE0-D3(BJ)": 64.8, "r²SCAN-D4": 64.3, "ωB97M(2)": 61.7, "CCSD(T)": 61.5}, "agreement": "The 5 values agree on its sign. They span 3 kJ/mol, or 5% of ωB97M-V's.", "its_parts_kJ_per_mol": {"ωB97M-V electronic energy": 67.2, "spin–orbit shift": 0.0, "PBE0-D3(BJ) zero-point energy": -5.0, "heating to 298 K": -0.3}, "PBE0-D3(BJ)_entropy_at_298_K_J_per_mol_K": 180, "ωB97M-V_Gibbs_energy_at_1_bar_kJ_per_mol": {"298 K": 8, "500 K": -30, "700 K": -67}, "D3(BJ)_dispersion's_part_of_PBE0's_value_kJ_per_mol": 31.3}, "ceilings_on_the_rate": {"method": "A rough ceiling, as no path was searched: the equilibrium constant, times the rate at which the two products would rejoin if every collision of hard spheres 5 Å across did so, and at most kT/h. A barrier to rejoining, a change of spin or the need to line up makes the real rate lower, perhaps by powers of ten. It's the forward rate alone, in the high-pressure limit, so a small molecule at a reactor's pressure can be far slower, and a surface far faster. The rates aren't checked against measurements, and an error of 10 kJ/mol changes one 8-fold at 300 °C. The methods share their entropies, whose error can be tenfold too, and isn't in the spread.", "200 °C": {"log10_of_the_rate_per_s": {"ωB97M-V": 12.1, "PBE0-D3(BJ)": 11.7, "r²SCAN-D4": 11.8, "ωB97M(2)": 12.1, "CCSD(T)": 12.1}, "spread_across_methods_in_powers_of_ten": 0.4, "in_ωB97M-V": {"set_by": "the products' parting", "ΔH_kJ_per_mol": 59, "log10_of_the_prefactor_of_exp(−ΔH/RT)_per_s": 18.6}}, "300 °C": {"log10_of_the_rate_per_s": {"ωB97M-V": 13.1, "PBE0-D3(BJ)": 13.0, "r²SCAN-D4": 13.0, "ωB97M(2)": 13.1, "CCSD(T)": 13.1}, "spread_across_methods_in_powers_of_ten": 0.1, "at the cap that kT/h sets": ["ωB97M-V", "ωB97M(2)", "CCSD(T)"]}, "400 °C": "In every method it's at the cap that kT/h sets, 10^13.1 per s, so the energies don't limit it."}, "species": [{"species": "[Ga(vinyl)3]2", "name": "trivinylgallium dimer", "formula": "C12H18Ga2", "spin": "singlet", "starts_relaxed": {"by the learned potential": 112, "by DFT, until clearly higher": 3}, "in_PBE0-D3(BJ)": {"bonds_to_the_centre": [{"ligand": "vinyl", "count": 4, "distances_Å": {"Ga–C": 1.948}, "bond_order": 0.88, "relaxed_force_constant_N_per_m": 244, "ligand's_intrinsic_charge_e": -0.28}, {"ligand": "vinyl", "count": 2, "distances_Å": {"Ga–C": 1.983}, "bond_order": 0.8, "relaxed_force_constant_N_per_m": 206, "ligand's_intrinsic_charge_e": -0.19}], "angles_degrees": {"C–Ga–C": [117, 122]}, "distance_between_the_centres_Å": 3.353, "bond_order_between_the_centres": 0.04, "centre's_charge_e": {"intrinsic": 0.76, "Bader": 1.36}, "dipole_moment_D": 0.17, "highest_filled_level_eV": -7.46, "orbital_gap_eV": 6.2, "zero_point_energy_kJ_per_mol": 665.2, "entropy_at_298_K_J_per_mol_K": 627, "strongest_harmonic_infrared_bands_[cm⁻¹,km/mol]": [[493, 114], [522, 106], [591, 111], [997, 130], [3108, 129]], "atoms_Å": "Ga 0.000 0.000 0.000; C 1.014 -2.704 -0.063; C 1.339 -1.413 -0.072; H 1.757 -3.496 -0.116; H -0.019 -3.038 -0.003; H 2.398 -1.170 -0.139; C 1.339 1.984 -1.614; C 0.282 1.736 -0.844; H 1.488 2.939 -2.114; H 2.110 1.239 -1.789; H -0.445 2.538 -0.726; C 0.817 1.124 2.300; C -0.215 0.307 2.563; H 1.853 0.796 2.359; H 0.671 2.168 2.038; H 0.042 -0.720 2.825; Ga -2.118 0.853 2.456; C -3.035 -1.205 4.261; C -3.407 -0.227 3.438; H -3.749 -1.800 4.826; H -1.989 -1.460 4.417; H -4.475 -0.036 3.347; C -3.545 3.362 2.433; C -2.473 2.712 1.985; H -4.288 2.880 3.063; H -3.735 4.407 2.201; H -1.777 3.275 1.363; C -2.946 0.198 -0.016; C -1.881 -0.556 0.296; H -2.842 1.170 -0.489; H -3.967 -0.131 0.161; H -2.094 -1.519 0.760"}}, {"species": "Ga(vinyl)3", "name": "trivinylgallium", "formula": "C6H9Ga", "spin": "singlet", "starts_relaxed": {"by the learned potential": 48, "by DFT, until clearly higher": 2}, "in_PBE0-D3(BJ)": {"bonds_to_the_centre": [{"ligand": "vinyl", "count": 3, "distances_Å": {"Ga–C": 1.943}, "bond_order": 0.89, "relaxed_force_constant_N_per_m": 248, "ligand's_intrinsic_charge_e": -0.27}], "angles_degrees": {"C–Ga–C": [120]}, "centre's_charge_e": {"intrinsic": 0.82, "Bader": 1.34}, "dipole_moment_D": 0.0, "highest_filled_level_eV": -7.68, "orbital_gap_eV": 6.05, "zero_point_energy_kJ_per_mol": 330.1, "entropy_at_298_K_J_per_mol_K": 404, "strongest_harmonic_infrared_bands_[cm⁻¹,km/mol]": [[503, 70], [596, 137], [1010, 121], [3111, 86], [3192, 58]], "atoms_Å": "Ga 0.000 0.000 0.000; C -0.285 2.621 1.140; C 0.390 1.886 0.257; H -1.081 2.201 1.748; H -0.081 3.677 1.302; H 1.170 2.388 -0.313; C -1.696 -2.143 0.885; C -1.402 -0.852 1.040; H -1.167 -2.771 0.174; H -2.478 -2.639 1.455; H -1.983 -0.297 1.774; C 1.976 -0.477 -2.030; C 1.011 -1.033 -1.298; H 2.553 -1.036 -2.763; H 2.239 0.573 -1.932; H 0.813 -2.091 -1.461"}}], "notes_on_the_results": {"remarks": ["The lowest dimer found is only partly bridged, by contacts that are longer than usual bonds."]}, "run_times": ["search over shapes, conformers and spins, with the learned potential OrbMol-v2, 2 runs (16 to 32 atoms): 163 to 1,324 s each on 4 vCPUs (AMD EPYC).", "PBE0-D3(BJ) relaxations and vibrations, in the DFT code (32 atoms): 1,220 s on 16 vCPUs (AMD EPYC).", "single points in four functionals, with PBE0's charges and bond orders, in the DFT code (32 atoms): 268 s on 16 vCPUs (AMD EPYC).", "PBE0-D3(BJ) relaxations and vibrations, in the DFT code (16 atoms): 172 s on 8 vCPUs (AMD EPYC).", "single points in four functionals, with PBE0's charges and bond orders, in the DFT code (16 atoms): 103 s on 8 vCPUs (AMD EPYC).", "CCSD(T) in a triple-zeta basis, and MP2 in a quadruple-zeta one, in the DFT code (32 atoms): 70 s on one H200.", "CCSD(T) in a triple-zeta basis, and MP2 in a quadruple-zeta one, in the DFT code (16 atoms): 175 s on 16 vCPUs (AMD EPYC)."]}